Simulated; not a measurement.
{"formula": "Y2ZnS4", "space_group": "Fd-3m", "property": "Bader charges", "method": {"name": "r²SCAN, with Bader's analysis of the density", "program": "our DFT code", "known_error": "In our tests on over 100 crystals, our DFT code's and VASP's mean charges of an element differed by 0.01 e in the median, and by about 0.3 e at most, in perchlorates, where our DFT code's match a calculation with all the electrons."}, "notes": ["A Bader charge is not an oxidation state: in a salt it's usually smaller, and in an alloy it also counts how the atoms share the space.", "Our own script averages the atoms' charges, and gives any maximum of the density on a bond between two like atoms of a non-metal or metalloid to those atoms.", "The remaining notes are on the crystal's structure and ground state.", "A real form can lie above another if it is made at high pressure or temperature. DFT can also misrank two forms, as r²SCAN puts rutile above anatase, and hcp Co above bcc."], "caution": "The crystal's structure or ground state is in some doubt; see the notes after the results.", "structure": {"origin_choice": 2, "cell": {"a": 10.974}, "sites": [["Y", "16c", 0, 0, 0], ["Zn", "8b", 0.375, 0.375, 0.375], ["S", "32e", 0.2489, 0.2489, 0.2489]], "relaxed_in": "r²SCAN", "starting_structure": "a calculated one from the Materials Project"}, "values": {"mean_charges_e": {"Y": 2.03, "Zn": 1.04, "S": -1.27}, "mean_basin_volumes_Å3": {"Y": 14.2, "Zn": 14.3, "S": 30.6}}, "ground_state": {"method": "r²SCAN", "program": "our DFT code", "energy_above_hull_meV_per_atom": 59, "magnetic_order": "none"}, "notes_on_the_results": {"notes": ["The remaining notes are on the crystal's structure and ground state.", "Another structure of this formula, one from the Materials Project in space group Pnma, lies 42 meV per atom below the crystal.", "At its size, the gap in r²SCAN is typically 20 to 40% too narrow, by our tests, and can be under half the real one."]}, "run_times": {"this_property": ["Our DFT code, r²SCAN single point with Bader charges (14 atoms, 5×5×5 k-mesh): 8 s on 4 vCPUs (AMD EPYC)."]}}